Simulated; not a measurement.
{"formula": "SrAs2O6", "space_group": "P-31m", "property": "Seebeck coefficient against doping and temperature", "of": {"carriers": "electrons"}, "method": {"name": "Boltzmann equation at a constant relaxation time, on r²SCAN's bands with spin–orbit coupling", "program": "The DFT code and BoltzTraP2 26.3.1"}, "notes": ["BoltzTraP2 interpolated the bands from 107 k-points that symmetry leaves distinct, and misses further points near the edges by about 3 meV.", "Each mass is that of one parabolic band with as many electrons and the same conductivity or Seebeck coefficient.", "The values without an axis are for grains of all orientations side by side.", "While one sign of carrier conducts, the coefficient depends on how the relaxation time changes with energy, and not on its length. The second set of values has scattering in proportion to the density of states, which in doped crystals missed measurements by more, nearly always falling short, and sometimes had the wrong sign.", "The highest power factor is sought among the dopings of 10¹⁷ to 10²¹ per cm³ that give the coefficient the carriers' own sign, and leave the Fermi level within 0.5 eV of the gap.", "Doping only moves the Fermi level in the static crystal's bands, which is crude at 10²¹ per cm³. Phonon drag and polarons are left out, and whether the crystal can be so doped or so heated isn't calculated.", "The remaining notes are on the crystal's structure and ground state.", "The gap in r²SCAN is typically 20 to 30% too narrow, by our tests."], "caution": "Some of these results are doubtful; see the notes after them.", "values": {"net_doping_per_cm3": [1e+18, 1e+19, 1e+20, 1e+21], "seebeck_coefficient_microvolt_per_K": {"300 K": [-398, -208, -66, null], "600 K": [-489, -294, -122, null], "900 K": [-544, -347, -164, null]}, "seebeck_coefficient_with_scattering_by_density_of_states_microvolt_per_K": {"300 K": [-346, -163, -39, null], "600 K": [-436, -243, -79, null], "900 K": [-488, -292, -113, null]}, "seebeck_coefficient_by_axis_microvolt_per_K": {"a": {"300 K": [-398, -208, -67, null], "600 K": [-489, -294, -122, null], "900 K": [-545, -348, -166, null]}, "c": {"300 K": [-397, -207, -65, null], "600 K": [-487, -292, -119, null], "900 K": [-540, -343, -160, null]}}, "conductivity_over_relaxation_time_1e18_per_ohm_m_s": {"300 K": [0.058, 0.58, 5.4, null], "600 K": [0.055, 0.55, 5.2, null], "900 K": [0.052, 0.52, 5.0, null]}, "conductivity_over_relaxation_time_by_axis_1e18_per_ohm_m_s": {"a": {"300 K": [0.066, 0.65, 6.0, null], "600 K": [0.062, 0.62, 5.9, null], "900 K": [0.059, 0.59, 5.6, null]}, "c": {"300 K": [0.044, 0.44, 4.0, null], "600 K": [0.042, 0.41, 3.8, null], "900 K": [0.039, 0.39, 3.6, null]}}, "fermi_level_above_the_conduction_band_bottom_eV": {"300 K": [-0.05, 0.02, 0.15, null], "600 K": [-0.16, -0.04, 0.14, null], "900 K": [-0.3, -0.11, 0.11, null]}, "conductivity_mass_in_electron_masses": {"300 K": [0.48, 0.49, 0.53, null], "600 K": [0.51, 0.51, 0.54, null], "900 K": [0.54, 0.54, 0.57, null]}, "seebeck_mass_in_electron_masses": {"300 K": [0.47, 0.48, 0.49, null], "600 K": [0.48, 0.48, 0.49, null], "900 K": [0.49, 0.49, 0.5, null]}, "highest_power_factor_over_relaxation_time_1e10_W_per_m_K2_s": {"300 K": 2.8, "600 K": 7.7, "900 K": 14}, "doping_at_that_power_factor_per_cm3": {"300 K": 3e+19, "600 K": 8e+19, "900 K": 1e+20}, "seebeck_coefficient_at_that_power_factor_microvolt_per_K": {"300 K": -131, "600 K": -136, "900 K": -141}, "gap_of_these_bands_eV": 4.4}, "structure": {"cell": {"a": 4.871, "c": 5.461}, "sites": [["Sr", "1a", 0, 0, 0], ["As", "2d", "1/3", "2/3", 0.5], ["O", "6k", 0.3829, 0, 0.31]], "relaxed_in": "r²SCAN", "starting_structure": "a calculated one from the Materials Project"}, "ground_state": {"method": "r²SCAN", "program": "dft", "energy_above_hull_meV_per_atom": 0, "magnetic_order": "none"}, "notes_on_the_results": {"notes": ["The bands have a gap of 4.40 eV, against a gap of 4.40 eV without spin–orbit coupling.", "Within 0.3 eV of their bottom, the conduction bands have minima at Γ (one valley).", "A null Seebeck coefficient at one doping is where the Fermi level would lie over 0.5 eV beyond the gap, which wasn't calculated."], "on_the_method": {"known_error": "In our only tests with gaps over 1 eV in r²SCAN, on three oxides and TiCoSb, whose gaps reach 2.2 eV, it fell short of all 14 measured coefficients, typically by a third."}}, "run_times": {"this_property": ["r²SCAN+SOC single point with band energies, 2 runs (9 atoms, 96 k-points): 11 s (bands at 55 k-points) and 12 s (bands at 86 k-points) on 16 vCPUs (AMD EPYC).", "r²SCAN+SOC single point with band energies (9 atoms, 96 k-points, bands at 6 k-points): 14 s on 4 vCPUs (AMD EPYC).", "BoltzTraP2, band interpolation and Boltzmann transport (9 atoms, 9 bands, 107 irreducible k-points): 10 s on 4 vCPUs (AMD EPYC).", "BoltzTraP2, band interpolation and search for valleys (9 atoms, 9 bands, 107 irreducible k-points): 3 s on 4 vCPUs (AMD EPYC).", "Together these used 7.9 vCPU-minutes."]}}